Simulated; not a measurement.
{"formula": "Cu2MoO4", "space_group": "Fddd", "property": "surface energy and band edges", "of": {"face": "(0 0 1)", "termination": "Cu, with 2 O at 0.09 Å beneath it as cut"}, "method": {"name": "r²SCAN on a slab, with HSE06 for the band edges that are marked so", "program": "dft", "known_error": "In our tests on ten faces, ionisation energies were on average 0.4 eV off in HSE06 and 0.8 in r²SCAN, and up to 1.1 and 1.7 too low (MgO), and seven faces' affinities 0.3 and 0.4 eV off on average, and up to 0.9 and 1.2; the surface energy is untested."}, "notes": ["The cut breaks no bond between nearest neighbours.", "The slab is bare and stoichiometric. A learned potential (PET-OMat) chose its cut and starting positions, from which r²SCAN relaxed it, with its middle held. A reconstruction may have been missed.", "The remaining notes are on the crystal's structure and ground state.", "r²SCAN binds monovalent Cu in oxides too weakly against divalent Cu and the metal, by about 0.1 eV for each Cu atom in our test against measurement. So it makes Cu₂O unstable against CuO and Cu, though the real one is stable.", "r²SCAN puts Cu's and Ag's filled d levels too high, so such a compound's gap is typically 0.8 to 1.5 eV too narrow, and can close."], "caution": "The crystal's structure or ground state is in some doubt; see the notes after the results.", "values": {"surface_energy_J_per_m2": 0.21, "ionisation_energy_eV": 5.39, "electron_affinity_eV": 3.8, "ionisation_energy_hse06_eV": 6.04, "electron_affinity_hse06_eV": 3.5, "gap_at_face_eV": 1.59, "tensile_surface_stress_averaged_over_directions_N_per_m": 0.2, "outer_atoms_move_out_from_slab_middle_A": {"Cu": -0.09}}, "structure": {"origin_choice": 2, "cell": {"a": 8.917, "b": 9.26, "c": 9.949}, "sites": [["Cu", "16g", 0.125, 0.125, 0.4927], ["Mo", "8a", 0.125, 0.125, 0.125], ["O", "32h", -0.0133, 0.267, 0.4833]], "relaxed_in": "r²SCAN", "starting_structure": "a calculated one from the Open Quantum Materials Database", "slab": {"atoms": 70, "thickness_A": 24.9, "surface_cell": {"a": 6.43, "b": 6.43, "gamma": 87.8}}}, "ground_state": {"method": "r²SCAN", "program": "dft", "energy_above_hull_meV_per_atom": 52, "magnetic_order": "none"}, "notes_on_the_results": {"notes": ["The remaining notes are on the crystal's structure and ground state.", "The crystal's relaxation moved far from the starting structure."]}, "run_times": {"this_property": ["The learned potential PET-OMat, first guess at the structure, which DFT may not use (14 atoms): 10 s on 4 vCPUs (AMD EPYC).", "The learned potential PET-OMat, screening and relaxations of candidate slabs, 3 runs (at most 128 atoms): from 2.0 min (1 face) to 12 min (12 faces) on 16 vCPUs, summing to 17 min.", "r²SCAN relaxation in a fixed cell (42 atoms, 9 k-points, cell with vacuum, 4 steps): 28 s on 4 vCPUs (AMD EPYC 9R45).", "r²SCAN single point, 3 runs: from 11 s (14 atoms, 96 k-points) to 56 s (42 atoms, 16 k-points, cell with vacuum) on 4 vCPUs, summing to 79 s.", "r²SCAN relaxation in a fixed cell, 5 runs (cell with vacuum): from 16 s (28 atoms, 9 k-points, 6 steps) to 97 s (84 atoms, 6 k-points, 7 steps) on 16 vCPUs (Intel Xeon), summing to 3.5 min.", "r²SCAN single point, 5 runs (cell with vacuum): from 18 s (28 atoms, 12 k-points) to 63 s (84 atoms, 12 k-points) on 16 vCPUs (Intel Xeon), summing to 2.8 min.", "r²SCAN single point, 4 runs: from 19 s (14 atoms, 60 k-points) to 65 s (56 atoms, 4 k-points, cell with vacuum) on 4 vCPUs (Intel Xeon), summing to 2.5 min.", "r²SCAN single point with band energies, 3 runs (cell with vacuum): from 68 s (42 atoms, 12 k-points, bands at 20 k-points) to 3.1 min (84 atoms, 12 k-points, bands at 14 k-points) on 16 vCPUs (Intel Xeon), summing to 6.2 min.", "r²SCAN single point with band energies, 2 runs (14 atoms, bands at 1 k-point): 10 s (45 k-points) and 13 s (4×4×4 k-mesh) on 4 vCPUs (Intel Xeon).", "HSE06 single point with band energies (14 atoms, 4×4×4 k-mesh, bands at 2 k-points): 34 s on 16 vCPUs (AMD EPYC).", "HSE06 single point, 3 runs (4 k-points, cell with vacuum): from 56 s (28 atoms) to 2.0 min (56 atoms) on 16 vCPUs (Intel Xeon), summing to 4.2 min.", "Together these used 9.6 vCPU-hours.", "These runs were for 3 cuts of its faces together."]}}